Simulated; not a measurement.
{"material": "amorphous Zr₀.₈Sc₀.₂O₁.₉ on 4H-SiC", "family": "amorphous insulators on GaN and silicon carbide", "design": {"channel": "4H-SiC", "host": "Zr", "guest": "Sc", "share": 0.2, "nitrogen": 0}, "what": "one cell of amorphous Zr₀.₈Sc₀.₂O₁.₉", "formula": "Sc6Zr24O57", "method": "Quenched from the melt with the learned potential PET-MAD, which also gave the vibrations, and relaxed with its cell in r²SCAN (our DFT code). The gap with vibrations is from one snapshot, so its difference from the gap at rest is noisy. A gap is at Γ. It passes over one filled level for every 20 anions, and up to as many empty ones that are spread over fewer than ten atoms. The optical permittivity is from r²SCAN in VASP.", "check_against_measurements": {"summary": "Barriers for holes were compared with 18 photoemission values from three groups, mostly of simple oxides on GaN. A change of insulator within one group's values was 0.63 eV off, against 1.03 eV for predicting no change, but among the metal oxides alone it was hardly better than predicting no change. Barriers for electrons failed the same check (1.6 eV off, no better than no change), and oxynitrides, the interface's own dipole and the other properties are unchecked.", "properties": {"barrier for holes": {"bar": "missed, with an error in a change of 0.63 eV, where 0.5 was allowed and predicting no change gives 1.03", "least_change_taken_as_resolved": "0.65 eV"}}, "failed": {"barrier for electrons": "an error in a change of 1.63 eV, against a bar of 0.50 and 1.60 for predicting no change"}}, "known_limit": "Against 12 measured cases on GaN and SiC, ten of this method's conduction edges were within about 0.8 eV, as often high as low. MgO's was about 3 eV too low, and that of an oxide of Al and Ti 1.5 eV too high. So a change in the barrier for electrons between insulators was no better than predicting none.", "caveats": ["By our own rule, a cell is partly crystallised if its cations' strongest Bragg peak is over half a perfect crystal's. Glassy ones have 0.15 to 0.4 of it, and some lie between.", "The hybrid's gaps of these glasses can miss those of real films by about 2 eV either way. Silica's is 9.9 eV against a measured 8.9 (Afanas'ev and Stesmans, 2000), and MgO's barriers on GaN are 2.3 eV for holes and 0.1 for electrons, against a measured 1.2 and 2.8 (Supardan and colleagues, 2019)."], "quench_ps": 14.1, "partly_crystallised": false, "density_g_cm3": 4.857, "optical_permittivity_zz": 4.389, "gap_ev": {"r2scan": 4.39, "hse06": 5.511, "dielectric_dependent_pbe0": 6.063, "dielectric_dependent_pbe0_with_vibrations": 5.866}, "cations": {"Sc": {"anions_around": 6.167, "median_bond_angstrom": 2.122}, "Zr": {"anions_around": 6.5, "median_bond_angstrom": 2.132}}, "largest_force_left_ev_angstrom": 0.023, "structure_from_learned_potential": {"lattice_angstrom": [[10.51, 0.0, 0.0], [0.0, 10.51, 0.0], [0.0, 0.0, 10.51]], "sites_fractional": [["O", 0.9333, 0.8903, 0.8201], ["O", 0.0552, 0.2184, 0.3132], ["O", 0.7791, 0.4487, 0.941], ["Zr", 0.0174, 0.481, 0.6001], ["O", 0.6008, 0.0618, 0.5639], ["Zr", 0.4373, 0.4355, 0.1876], ["O", 0.8638, 0.4396, 0.4571], ["O", 0.6138, 0.5872, 0.7583], ["O", 0.0504, 0.3618, 0.9867], ["Zr", 0.2726, 0.246, 0.6683], ["O", 0.4073, 0.3468, 0.3699], ["O", 0.4244, 0.6548, 0.533], ["O", 0.4689, 0.8118, 0.8916], ["Zr", 0.6756, 0.2046, 0.1676], ["O", 0.7167, 0.6384, 0.1573], ["Zr", 0.3543, 0.7297, 0.0301], ["O", 0.1151, 0.8712, 0.5669], ["O", 0.6855, 0.9991, 0.8505], ["Zr", 0.275, 0.9606, 0.5155], ["Zr", 0.905, 0.332, 0.8554], ["O", 0.7311, 0.7585, 0.932], ["O", 0.8274, 0.2125, 0.0213], ["O", 0.1732, 0.0826, 0.6536], ["O", 0.3196, 0.3913, 0.0433], ["O", 0.3142, 0.6263, 0.8424], ["Zr", 0.8129, 0.8116, 0.2102], ["O", 0.4665, 0.0412, 0.025], ["Sc", 0.7589, 0.9832, 0.4621], ["O", 0.7272, 0.1601, 0.3798], ["O", 0.5419, 0.2904, 0.0496], ["O", 0.5944, 0.3506, 0.5661], ["Zr", 0.2006, 0.4778, 0.9153], ["O", 0.1106, 0.5893, 0.4683], ["Zr", 0.4489, 0.7074, 0.7175], ["O", 0.6765, 0.8494, 0.3493], ["O", 0.9026, 0.6689, 0.3166], ["O", 0.9499, 0.1391, 0.8188], ["O", 0.841, 0.3753, 0.6819], ["Zr", 0.9894, 0.2694, 0.1366], ["O", 0.1926, 0.6132, 0.0679], ["O", 0.9211, 0.9243, 0.3353], ["Zr", 0.5371, 0.0029, 0.728], ["Zr", 0.5442, 0.2146, 0.4475], ["Zr", 0.7892, 0.7761, 0.7392], ["O", 0.1284, 0.7729, 0.3022], ["O", 0.0679, 0.3039, 0.5528], ["O", 0.6166, 0.8183, 0.6679], ["Sc", 0.9976, 0.7746, 0.4517], ["Zr", 0.9965, 0.0054, 0.6753], ["O", 0.8639, 0.8715, 0.5837], ["Zr", 0.705, 0.497, 0.5989], ["Zr", 0.9119, 0.2497, 0.4357], ["Sc", 0.089, 0.9333, 0.2016], ["O", 0.8342, 0.3001, 0.2462], ["O", 0.9496, 0.8548, 0.0844], ["Zr", 0.5238, 0.7287, 0.3684], ["O", 0.2772, 0.4274, 0.6148], ["Sc", 0.3084, 0.5127, 0.4522], ["Zr", 0.8871, 0.0162, 0.9718], ["O", 0.4125, 0.8864, 0.3908], ["Zr", 0.6611, 0.5857, 0.9686], ["Sc", 0.2476, 0.2297, 0.3284], ["Zr", 0.1018, 0.5888, 0.2445], ["Zr", 0.7869, 0.502, 0.2815], ["O", 0.4868, 0.5751, 0.0458], ["O", 0.8907, 0.1053, 0.5544], ["O", 0.5212, 0.1241, 0.2674], ["Zr", 0.3833, 0.212, 0.9767], ["O", 0.356, 0.1522, 0.5041], ["Zr", 0.3871, 0.9877, 0.2086], ["O", 0.0307, 0.0853, 0.0834], ["O", 0.622, 0.3892, 0.2485], ["O", 0.2129, 0.4359, 0.2863], ["O", 0.4939, 0.8194, 0.1547], ["Sc", 0.5999, 0.908, 0.0016], ["O", 0.4274, 0.1565, 0.7765], ["O", 0.2553, 0.8837, 0.0991], ["O", 0.05, 0.4768, 0.7863], ["O", 0.2972, 0.1723, 0.1518], ["O", 0.2461, 0.295, 0.8481], ["O", 0.6632, 0.5907, 0.4305], ["O", 0.9623, 0.4783, 0.1858], ["O", 0.8668, 0.6266, 0.6432], ["O", 0.4048, 0.6017, 0.2847], ["O", 0.7379, 0.994, 0.1151], ["O", 0.2231, 0.0255, 0.33], ["O", 0.3822, 0.891, 0.6646]]}, "structure_after_r2scan": {"lattice_angstrom": [[10.459, 0.236, 0.124], [0.236, 10.545, -0.148], [0.124, -0.148, 10.458]], "sites_fractional": [["O", 0.9417, 0.8906, 0.819], ["O", 0.0497, 0.219, 0.3107], ["O", 0.7688, 0.4457, 0.9361], ["Zr", 0.0289, 0.4803, 0.6004], ["O", 0.6036, 0.0619, 0.5621], ["Zr", 0.4271, 0.4289, 0.1899], ["O", 0.8756, 0.45, 0.4529], ["O", 0.6081, 0.5807, 0.758], ["O", 0.0483, 0.3557, 0.9816], ["Zr", 0.2615, 0.2519, 0.6618], ["O", 0.4032, 0.3512, 0.3852], ["O", 0.4229, 0.6569, 0.5338], ["O", 0.4821, 0.7852, 0.905], ["Zr", 0.6766, 0.2065, 0.1701], ["O", 0.7096, 0.6392, 0.1607], ["Zr", 0.3521, 0.7222, 0.0374], ["O", 0.1189, 0.8736, 0.5596], ["O", 0.6883, 0.9859, 0.8448], ["Zr", 0.278, 0.9634, 0.5197], ["Zr", 0.9061, 0.3333, 0.8524], ["O", 0.7408, 0.754, 0.9376], ["O", 0.8274, 0.2122, 0.0258], ["O", 0.1728, 0.0853, 0.6599], ["O", 0.3179, 0.394, 0.0346], ["O", 0.3109, 0.6291, 0.8459], ["Zr", 0.8129, 0.8079, 0.2029], ["O", 0.4559, 0.0334, 0.017], ["Sc", 0.7648, 0.9845, 0.4568], ["O", 0.7297, 0.16, 0.3767], ["O", 0.5365, 0.2787, 0.0527], ["O", 0.6143, 0.3515, 0.5583], ["Zr", 0.1967, 0.4814, 0.9096], ["O", 0.1092, 0.5939, 0.4654], ["Zr", 0.447, 0.7086, 0.7196], ["O", 0.6791, 0.8494, 0.3486], ["O", 0.9037, 0.6697, 0.3111], ["O", 0.945, 0.1392, 0.8183], ["O", 0.8574, 0.3691, 0.6675], ["Zr", 0.989, 0.2683, 0.134], ["O", 0.187, 0.6127, 0.068], ["O", 0.9193, 0.923, 0.3315], ["Zr", 0.5389, 0.0034, 0.7244], ["Zr", 0.5443, 0.2162, 0.4497], ["Zr", 0.7929, 0.7846, 0.7444], ["O", 0.1278, 0.7694, 0.2973], ["O", 0.0859, 0.2992, 0.5398], ["O", 0.6163, 0.8115, 0.6716], ["Sc", 0.9989, 0.7749, 0.4498], ["Zr", 0.9974, 0.0064, 0.6741], ["O", 0.8644, 0.874, 0.5844], ["Zr", 0.7135, 0.501, 0.5984], ["Zr", 0.9062, 0.2548, 0.4395], ["Sc", 0.0872, 0.9337, 0.2053], ["O", 0.8317, 0.3041, 0.251], ["O", 0.9551, 0.854, 0.0831], ["Zr", 0.5278, 0.7285, 0.3593], ["O", 0.2519, 0.4439, 0.6243], ["Sc", 0.308, 0.522, 0.4575], ["Zr", 0.8911, 0.0148, 0.9743], ["O", 0.4161, 0.8874, 0.3933], ["Zr", 0.6518, 0.5902, 0.964], ["Sc", 0.2389, 0.2358, 0.3398], ["Zr", 0.0978, 0.5855, 0.2434], ["Zr", 0.7846, 0.5035, 0.2801], ["O", 0.4843, 0.5656, 0.0529], ["O", 0.8977, 0.1051, 0.5485], ["O", 0.5222, 0.1221, 0.2694], ["Zr", 0.3784, 0.211, 0.9734], ["O", 0.357, 0.1532, 0.5068], ["Zr", 0.3864, 0.9914, 0.2112], ["O", 0.0352, 0.0811, 0.08], ["O", 0.6156, 0.3902, 0.2491], ["O", 0.2184, 0.4346, 0.282], ["O", 0.4974, 0.8193, 0.1589], ["Sc", 0.5994, 0.9051, 0.0013], ["O", 0.4297, 0.1612, 0.7732], ["O", 0.2581, 0.8844, 0.1046], ["O", 0.04, 0.4806, 0.7911], ["O", 0.2971, 0.1815, 0.16], ["O", 0.2404, 0.2947, 0.8444], ["O", 0.6652, 0.5925, 0.4318], ["O", 0.9622, 0.4739, 0.182], ["O", 0.8686, 0.6271, 0.6501], ["O", 0.4008, 0.6025, 0.2862], ["O", 0.7363, 0.9929, 0.1107], ["O", 0.2218, 0.028, 0.3358], ["O", 0.3818, 0.8954, 0.6759]]}, "run_times": ["r²SCAN and HSE06 on the channel's crystal in our DFT code (8 atoms): 8 s on 16 vCPUs (Intel Xeon).", "melt, quench and vibrations of the glass with PET-MAD, 6 runs (87 atoms): 1,671 to 1,768 s each on 4 vCPUs (AMD EPYC).", "r²SCAN relaxation of the glass in our DFT code, 6 runs (87 atoms): 64 to 250 s each on 16 vCPUs (AMD EPYC, Intel Xeon).", "levels of the glass in our DFT code, once with HSE06 and twice with dielectric-dependent PBE0, 6 runs (87 atoms): 143 to 413 s each on 16 vCPUs (AMD EPYC).", "melt and quench of the insulator on the channel with PET-MAD, 10 runs (267 atoms): 776 to 1,141 s each on 16 vCPUs (AMD EPYC, Intel Xeon).", "r²SCAN relaxation of the stack in our DFT code, 10 runs (363 atoms): 185 to 467 s each on 16 vCPUs (AMD EPYC, Intel Xeon)."]}